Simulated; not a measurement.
{"step": "cyclo[CCHCHCCHCH]* → CHCHCCHCHC*", "face": "W(110)", "about": "Part of a network of reactions for the thermal atomic layer deposition of W on itself. The slab was cut from the crystal at rev-vdW-DF2's lattice (a = 3.172 Å), and is 6.7 Å thick, with its lowest 50% of atoms held. In rev-vdW-DF2's tests of this slab with Cl, CO and an adatom, a finer k-mesh than the energies' moved an energy of adsorption by up to 0.04 eV (2.1%), a wider cell (where the site was the same) by 0.010 eV (0.5%), and more held layers by 0.02 eV (0.8%), where the percentages are of those energies' mean size.", "method": "Plane-wave PAW DFT in our DFT code. rev-vdW-DF2 made the structures and vibrations, from starts that learned potentials proposed, and r²SCAN+rVV10, optB88-vdW and RPBE are single points on those structures. optB88-vdW is close kin to rev-vdW-DF2, so their agreement shows little, and RPBE has no dispersion, so it binds large fragments too weakly. A star marks what is adsorbed. Each fragment is alone in its cell on a clean face, where a film that grows is crowded and rough. Energies are electronic, with no zero-point energy unless they say so. The slab is W64, with its lowest 32 atoms held, in a cell of 1.14 nm² by 22.5 Å, with a dipole correction. Its k-mesh is 3×3 for structures and 3×3 for energies, which are extrapolated from a Gaussian smearing of 0.2 eV. Each energy had a search for lower electronic states. rev-vdW-DF2's also tested for a magnet, and the other methods have spin only where it found one. Wavenumbers are with the slab held still, so by the reduced mass the stretch of a bond to one of its atoms is too low, by up to about half where that atom is much the lighter. Reactants and products are each at their lowest found, and apart, from runs that aren't among those timed here. Atoms count as bonded within 1.22 times the sum of their covalent radii plus 0.1 Å, and hollows of different stacking aren't told apart.", "search": "The learned potential PET-MAD began 18 scans and 40 guesses with the bonds half made, and refined the lowest, which it also tried at 24 other places. Another learned potential climbed from 32 copies of the lowest tops. DFT tried 3 of the lowest paths, and a lower one may exist. Moves between sites and conformers are taken to be faster than the step. One calculator jumped between all these structures, which is the likely cause of any warning on its trajectory's energy.", "known_errors": ["Against 15 barriers of small molecules on Ru, Rh, Ir and NiAl, derived from measurements (three are those of functionals that match molecular beams, one of them RPBE), the mean absolute error was 0.41 eV (46% of the mean size) in rev-vdW-DF2, 0.50 (55%) in r²SCAN+rVV10, 0.35 (39%) in optB88-vdW and 0.16 (18%) in RPBE. On average rev-vdW-DF2 put the 7 from the gas 0.56 eV (77%) too low, the 5 splittings on the surface 0.29 eV (31%) too low and the 3 recombinations 0.28 eV (22%) too high. In rev-vdW-DF2, 29 differences between them of over 0.2 eV (0.87 on average) were 58% off, and 86% had the right sign. So rev-vdW-DF2 missed our pass mark (0.2 eV and 25%, with differences under 50% off and 85% right in sign). RPBE met it. Trends between faces are barely tested. No measured case had a halogen, a precursor or a large ligand, or was on Mo or a silicide.", "A random 162 steps were searched again on PET-MAD alone, about three times as hard and from another seed. In rev-vdW-DF2 its top was over 0.1 eV lower (about 14% of a typical barrier) in 24, and that much higher in 11. Only 10 of the lower ones were converged saddles that lead to the products, and those were at most 0.5 eV lower.", "As a test of the program alone, VASP made r²SCAN+rVV10 single points on the same structures for 1099 steps of smaller fragments without spin. Its barriers differed from our DFT code's by a mean 0.004 eV (0.6% of their mean size), and by at most 0.03."], "outcome": "The top is a saddle that was converged on DFT's forces, with a negative curvature along its mode. DFT relaxations from its two sides gave the structures before and after it. Those could stop at 0.05 eV/Å, so either may be a shelf and no true minimum.", "top_above_the_reactants_eV": {"rev-vdW-DF2": 0.71, "r²SCAN+rVV10": 0.66, "optB88-vdW": 0.77, "RPBE": 0.75, "range": "0.11 eV, 15% of their mean size (0.11 eV without RPBE)"}, "reaction_energy_eV": {"rev-vdW-DF2": -1.43, "r²SCAN+rVV10": -1.63, "optB88-vdW": -1.39, "RPBE": -1.43, "range": "0.24 eV, 16% of their mean size (0.24 eV without RPBE)", "signs": "agree"}, "rates": {"about": "By transition-state theory, at kT/h over the highest in free energy of the top and the two sides, with no tunnelling, diffusion or count of equivalent paths. Where two fragments meet, a constant is per site, and is to be multiplied by both coverages. The adsorbate's atoms vibrate harmonically on a rigid slab, with imaginary modes and those under 50 cm⁻¹ raised to that, which understates the entropy of what is loosely bound.", "°C": [200, 300, 400], "forward": {"rev-vdW-DF2_zero_point_change_to_the_top_eV": -0.08, "rev-vdW-DF2_prefactor_over_the_top_at_300_°C_per_s": "6.2e+12", "log10_rate_constant_per_s": {"rev-vdW-DF2": [6.0, 7.3, 8.1], "r²SCAN+rVV10": [6.6, 7.7, 8.5], "optB88-vdW": [5.4, 6.7, 7.7], "RPBE": [5.6, 6.9, 7.8], "range": [1.2, 1.0, 0.8], "range_without_RPBE": [1.2, 1.0, 0.8]}}, "backward": {"rev-vdW-DF2_zero_point_change_to_the_top_eV": -0.01, "rev-vdW-DF2_prefactor_over_the_top_at_300_°C_per_s": "6.4e+12", "log10_rate_constant_per_s": {"rev-vdW-DF2": [-9.8, -5.9, -3.1], "r²SCAN+rVV10": [-11.4, -7.2, -4.2], "optB88-vdW": [-10.1, -6.1, -3.2], "RPBE": [-10.3, -6.2, -3.4], "range": [1.6, 1.3, 1.1], "range_without_RPBE": [1.6, 1.3, 1.1]}}}, "in_rev-vdW-DF2": {"apart": {"cyclo[CCHCHCCHCH]*": "C to 2 W (×2); C to 1 W (×4)", "CHCHCCHCHC*": "C to 3 W (×3); C to 1 W (×2); C to 2 W"}, "along_the_path": {"before": {"eV_against_the_top_on_the_structures_mesh": -0.72, "parting_C1–C9_Å": 1.49, "bonded": "C to 2 W (×2); C to 1 W (×4)"}, "top": {"eV_against_the_top_on_the_structures_mesh": 0.0, "parting_C1–C9_Å": 2.0, "bonded": "C to 2 W; C to 1 W (×3); C to 3 W (×2)"}, "after": {"eV_against_the_top_on_the_structures_mesh": -0.99, "parting_C1–C9_Å": 2.99, "bonded": "C to 3 W (×3); C to 1 W (×3)"}}, "at_the_top": {"bonds_to_the_slab_Å": {"C1–W(s)": [2.0, 2.22], "C2–W(s)": [2.29], "C4–W(s)": [2.22], "C6–W(s)": [2.22, 2.24, 2.4], "C7–W(s)": [2.13], "C9–W(s)": [2.32, 2.39, 2.47]}, "own_bonds_Å": {"C1–C2": 1.43, "C2–C4": 1.45, "C4–C6": 1.48, "C6–C7": 1.51, "C7–C9": 1.46}, "bader_charge_e": -2.02, "bader_charges_e": {"C1": -0.67, "C2": -0.12, "C4": -0.18, "C6": -0.61, "C7": -0.19, "C9": -0.49}, "work_function_eV": {"clean": 5.02, "with_it": 4.42}, "d_band_centre_of_the_bonded_atoms_when_clean_eV": 0.0, "largest_move_of_a_slab_atom_Å": 0.13, "wavenumbers_cm-1": "370i 163 225 271 357 384 389 426 474 509 538 584 675 758 780 811 826 874 982 1019 1069 1109 1174 1185 1228 1308 2872 2991 3025 3051", "structure_Å": "C1 0.00 0.00 1.63; C2 -1.23 0.24 2.30; H3 -1.41 1.17 2.85; C4 -2.30 -0.72 2.13; H5 -3.27 -0.57 2.62; C6 -1.93 -2.04 1.58; C7 -0.62 -2.56 2.12; H8 -0.62 -3.26 2.96; C9 0.62 -1.89 1.72; H10 1.47 -2.13 2.39; W(s) -1.59 -0.20 0.09; W(s) 1.27 -0.26 0.11; W(s) -3.34 -2.87 0.07; W(s) -0.57 -2.91 0.02; W(s) 2.15 -2.84 0.04"}}, "run_times": ["a search for a fragment's poses with the learned potential PET-MAD (74 atoms): 488 s on 16 vCPUs (Intel Xeon).", "a search for a step's saddles with the learned potential PET-MAD (74 atoms): 448 s on 16 vCPUs (Intel Xeon).", "rev-vdW-DF2 search for a saddle and its ends in our DFT code, with the learned potential PET-MAD choosing the steps (74 atoms): 2,191 s on 16 vCPUs (Intel Xeon).", "rev-vdW-DF2 relaxation of a slab in our DFT code (64 atoms): 78 s on 16 vCPUs (Intel Xeon).", "rev-vdW-DF2 single point on a slab in our DFT code, with a search for lower electronic states, 3 runs (64 to 74 atoms): 35 to 462 s each on 16 vCPUs (AMD EPYC).", "r²SCAN+rVV10 single point on a slab in our DFT code, with a search for lower electronic states, 2 runs (64 to 74 atoms): 196 to 225 s each on 16 vCPUs (Intel Xeon).", "optB88-vdW single point on a slab in our DFT code, with a search for lower electronic states, 2 runs (64 to 74 atoms): 71 to 75 s each on 16 vCPUs (AMD EPYC).", "RPBE single point on a slab in our DFT code, with a search for lower electronic states, 2 runs (64 to 74 atoms): 36 to 47 s each on 16 vCPUs (AMD EPYC).", "searches for saddles and their ends with a learned potential, and not DFT (74 atoms): 19 s on one shared H100.", "rev-vdW-DF2 force constants of an adsorbate by finite differences in our DFT code, 2 runs (74 atoms): 1,079 to 1,406 s each on 16 vCPUs (AMD EPYC, Intel Xeon)."]}